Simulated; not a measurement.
{"formula": "CaYZn2", "space_group": "P4/mmm", "property": "orbital make-up of the electronic states", "method": {"name": "r²SCAN, with Löwdin's projections of the states", "program": "our DFT code", "known_error": "In our tests on 61 crystals, our DFT code and VASP agreed within 0.05 eV on a centre and 1 point on a share nine times in ten, but another choice of orbitals often changes a share by 10 to 60% of itself, and typically moves a centre by 0.1 eV, or by 0.3 for an early metal's d and 0.7 for a metal's p."}, "notes": ["Our DFT code projects the states on free atoms' orbitals, made orthogonal by Löwdin's method, and our own script averages over energy, so counts and shares are approximate.", "A shell's centre is the mean energy of the middle 80% of its filled states, over all its element's atoms, and its marks are the means around their 10% and 90% points. Its count includes its share of the bonds, so a formally empty shell has one too.", "In our tests against measurement (in arXiv:1505.05245 and arXiv:2007.11150), r²SCAN put the d states of Zn and Cd 1.6 to 3.2 eV too high.", "Energies are from the Fermi level, and states are counted down to −17 eV. A shell may have gaps between its marks, so its centre is a mean and needn't be a level. Weight in a distant band can pull a mark far out, and the centre too.", "Densities of states are of both spins, and are converged to about 5%, except beside narrow peaks and in dips. Those at the Fermi level are averaged over about 0.1 eV, so beside a steep edge they take in its tail.", "The empty d shell of Ca is projected on for the shares, and not for the counts.", "The d shells of Ca and Y are wide enough to take in part of the neighbours' states, so their weight in the filled states and at the Fermi level can be too high."], "caution": "Some of these results are doubtful; see the notes after them.", "values": {"filled_shells": {"Y 4d": {"electrons_per_atom": 2.7, "centre_eV": -1.53, "lower_mark_eV": -4.3, "upper_mark_eV": -0.3}, "Zn 3d": {"electrons_per_atom": 10.0, "centre_eV": -7.16, "lower_mark_eV": -7.2, "upper_mark_eV": -7.1}}, "states_at_the_fermi_level_per_eV_per_atom": 0.48, "mean_states_per_eV_per_atom_in_ranges_from_the_fermi_level": {"−1.5 to 0 eV": 0.67, "−0.3 to 0 eV": 0.6, "0 to 0.3 eV": 0.4, "0 to 1.5 eV": 0.51}, "shares_at_the_fermi_level_percent": {"Y 4d": 40, "Ca 3d": 17, "Zn 3d": 1, "the rest": 42}, "states_at_the_fermi_level_per_eV_per_atom_of_its_element": {"Ca 3d": 0.33, "Y 4d": 0.76, "Zn 3d": 0.006}}, "structure": {"cell": {"a": 5.106, "c": 3.565}, "sites": [["Ca", "1a", 0, 0, 0], ["Y", "1c", 0.5, 0.5, 0], ["Zn", "2e", 0, 0.5, 0.5]], "relaxed_in": "r²SCAN", "starting_structure": "a calculated one from the Alexandria database"}, "ground_state": {"method": "r²SCAN", "program": "our DFT code", "energy_above_hull_meV_per_atom": 15, "magnetic_order": "none"}, "notes_on_the_results": {"notes": ["Within 1.5 eV of the Fermi level the density of states, per eV and atom and averaged over about 0.1 eV, is highest (0.86) at −0.95 eV. It stays above half of that from −1.43 to +0.03 eV. Within 1.5 eV of the Fermi level it is lowest (0.24) at +1.35 eV.", "The rest of the states lies in shells that aren't named, such as most elements' outer s, or in no orbital, as between the atoms. At the Fermi level it is so large that the named shells are a poor description. Most metals' empty p shells aren't projected on, so their neighbours' counts and shares take in part of that weight."]}, "run_times": {"this_property": ["Our DFT code, r²SCAN single point with density of states, 2 runs (4 atoms, 490 k-points, 3,042-point k-mesh for the density of states): 16 to 19 s each on 4 vCPUs (AMD EPYC).", "Of these, the runs added for the analysis of the shells (methods run: r²SCAN) used 64 vCPU-seconds.", "Of these, the runs added for the analysis of the Fermi level (methods run: r²SCAN) used 76 vCPU-seconds.", "A calculation may also rest on runs that weren't added for it."]}}